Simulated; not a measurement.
{"material": "amorphous SiO₂/largely crystalline HfO₂ with an oxide layer of 50% Ta and 50% Zr, at 10.9×10¹⁴ cations/cm²", "family": "thinner and thicker dipole layers between amorphous silica and largely crystalline hafnia", "design": {"dopant": "Ta", "codopant": "Zr", "share": 50, "cations": 12}, "added_cations_1e14_per_cm2": {"Ta": 5.44, "Zr": 5.44}, "method": "Learned potentials made this structure. NEP89 quenched the two films, and PET-MAD relaxed them, and then, with every mass set to 25 u, melted the middle of the stack at 5000 K, held it at 3200 K for 4.5 ps, cooled it to 1400 K in 9 ps and then to 100 K, and relaxed it. r²SCAN at 500 eV (PAW, Γ point, dipole correction) then relaxed it for up to 12 steps, towards 0.12 eV/Å. Atoms tagged 0 stayed where the potentials put them, and those tagged 2 moved as one body. The undoped stacks' and crystalline oxides' values were calculated beforehand in the DFT code, with the same PAW files. A threshold shift is the vacuum step of a blank, which is the same stack with a layer of HfO₂, less this stack's. The blank's layer has as many cations as this one. What HSE06 adds to the blank is taken from a blank with eight. No cell was tested for whether bonds still join the silica to the hafnia.", "check_against_measurements": "At this dose the method failed its check. With La, Al and Y, mean shifts from the blank were 0.37 V off, where predicting no shift gives 0.29, though the three came out in the measured order. From the stack with no layer, which wasn't the check's zero, they were 0.20 V off. The measured values were interpolated or scaled from other doses, and the other elements and quantities are unchecked at this one. Measured with Ta alone, in other stacks: about +0.1 V from a cap of unknown dose (Sato et al., VLSI Symposium 2008). No measured shift was compared for Zr.", "limits": "There is no silicon channel, gate metal or fixed charge, and the layer was put at the interface by hand. The potentials have no explicit long-range electrostatics. PET-MAD's energies favour large dipoles more than r²SCAN's do, so it probably exaggerates differences between layers. The slab's free faces can set its gap. The melt's height is fixed by an assumed volume for each oxide, which the added thickness mostly repeats.", "note": "This is one small glass. Its step scatters from glass to glass by 0.6 to 1.2 V, depending on the layer, so only the mean of many is a prediction. A state's shares are as the DFT code divides it among the atoms, and another division would give other shares.", "zero_of_the_shifts": "The blank only adds HfO₂ to HfO₂, which should shift nothing, yet its vacuum step lies 0.41 ± 0.05 V from that of the stack with no layer, for an unknown cause. So the zero of these shifts is unsure by about that much, and those from the blank were mostly more negative than the measured ones. This layer's mean shift is negative from the blank and positive from the stack with no layer, so the calculation doesn't show which way it moves a threshold.", "threshold_shift_of_all_cells_V": {"mean": -0.177, "standard_error": 0.065, "cells": 128, "mean_from_the_stack_with_no_layer": 0.232}, "r2SCAN": {"vacuum_step_hafnia_less_silica_eV": -0.943, "slab_gap_eV": 3.103, "highest_filled_state_shares": {"O": 0.95, "Si": 0.0, "Hf": 0.04, "Zr": 0.01, "Ta": 0.0}, "lowest_empty_state_shares": {"O": 0.38, "Si": 0.0, "Hf": 0.01, "Zr": 0.16, "Ta": 0.46}, "threshold_shift_V": -0.886, "largest_force_left_eV_per_angstrom": 0.075, "dopants": {"Ta": {"effective_coordination_number": 5.27, "oxygen_bond_angstrom": 1.956, "share_of_its_oxygens_on_Si": 0.12, "share_of_its_oxygens_on_Hf": 0.27}, "Zr": {"effective_coordination_number": 5.43, "oxygen_bond_angstrom": 2.086, "share_of_its_oxygens_on_Si": 0.19, "share_of_its_oxygens_on_Hf": 0.23}}, "Si_O_Si_bridges": 44, "oxygens_on_one_Si": 8, "O_O_bonds": 0}, "structure_from_the_learned_potentials": {"cell_angstrom": [10.5, 10.5, 31.0], "elements": "O Si O O O O Si O O O Si O O O Si O O Si O Si O Si O O O Si O Si Si O Si Si O O O O Si O O O O O Si O O O O O Si Si Si Si O O O O O O O O Si O O Si Si Si O O Si O Si O O Hf O Hf Hf Hf Hf O Hf O Hf Hf O O Hf O Hf O Hf O Hf O O Hf O O O Hf O Hf O O O O O O O O O O Hf O O O O O O O O O O O Hf Hf Hf O Hf O O Hf O O O O Hf O Hf O Hf O O O O O Zr O O O O Zr O O Ta O Zr Ta O O O O Zr O O O Zr O O O Ta O O Ta O O Ta O O Zr Ta O O", "tags": "010100001001101001000101011101000010001111011110110101011011111010010011112211221221121212112222111112212221122121222111122212211112121112222121111111111111111111111111111111111111111", "positions_angstrom": [[2.121, 7.28, 5.257], [6.48, 7.963, 9.886], [10.264, 1.556, 7.992], [1.769, 2.128, 13.665], [2.691, 8.242, 7.747], [8.355, 8.876, 6.812], [4.831, 10.38, 6.141], [0.05, 10.174, 6.031], [9.4, 5.916, 16.005], [6.27, 8.581, 8.38], [0.687, 0.964, 6.769], [9.803, 9.134, 11.303], [1.621, 2.841, 9.849], [10.127, 7.461, 5.628], [0.308, 7.825, 11.344], [0.096, 8.623, 8.044], [5.405, 4.219, 6.407], [4.716, 5.763, 10.104], [1.073, 3.748, 7.597], [0.381, 2.865, 8.751], [3.674, 9.359, 5.562], [9.106, 3.237, 11.02], [3.021, 3.514, 5.734], [7.592, 6.726, 9.958], [0.8, 4.905, 5.273], [2.782, 0.87, 13.843], [7.723, 4.638, 14.572], [0.902, 3.404, 13.139], [0.868, 6.426, 5.841], [3.812, 2.856, 11.231], [1.425, 3.586, 6.022], [3.498, 0.993, 8.364], [4.831, 1.484, 5.667], [4.603, 10.494, 7.733], [5.724, 0.975, 10.973], [6.742, 6.724, 6.65], [9.913, 8.779, 6.582], [4.023, 2.496, 7.966], [3.361, 0.657, 9.914], [3.179, 5.179, 10.094], [7.889, 0.326, 12.542], [9.772, 6.561, 11.539], [6.857, 8.356, 6.894], [5.502, 4.95, 11.225], [1.253, 7.872, 12.677], [9.738, 3.62, 9.588], [7.139, 8.974, 10.972], [1.055, 6.288, 7.46], [1.841, 8.407, 14.111], [8.228, 6.123, 11.315], [1.317, 7.613, 8.35], [8.332, 9.358, 12.034], [0.813, 2.128, 5.619], [2.49, 5.31, 16.19], [2.126, 0.716, 7.511], [3.663, 0.592, 12.528], [1.788, 4.277, 12.098], [6.137, 9.443, 5.898], [8.072, 2.055, 10.731], [1.214, 7.546, 9.999], [4.158, 1.28, 11.173], [10.117, 2.907, 12.247], [0.66, 0.585, 18.273], [5.452, 5.758, 7.02], [7.014, 1.474, 11.815], [3.242, 7.932, 6.229], [4.287, 6.706, 6.414], [5.023, 7.367, 10.356], [4.372, 2.923, 6.422], [5.309, 5.519, 8.627], [2.586, 3.811, 10.761], [7.326, 6.403, 12.659], [2.435, 1.653, 20.154], [7.842, 5.591, 20.231], [2.487, 3.365, 23.722], [4.237, 4.779, 24.208], [4.046, 5.635, 20.301], [9.478, 3.144, 21.62], [4.237, 10.026, 24.221], [5.991, 5.891, 23.927], [6.006, 8.162, 21.718], [9.486, 3.362, 23.726], [0.737, 4.777, 24.208], [2.476, 8.304, 21.599], [9.544, 1.821, 19.936], [2.486, 0.639, 23.925], [9.456, 8.336, 21.632], [4.236, 8.653, 25.693], [0.756, 0.463, 20.441], [7.733, 3.404, 25.68], [4.055, 0.471, 20.329], [4.823, 3.863, 19.632], [9.488, 2.111, 25.309], [2.486, 8.613, 23.738], [4.233, 3.407, 25.678], [0.738, 10.025, 24.221], [7.742, 1.919, 21.815], [7.76, 7.114, 21.72], [0.725, 4.522, 22.072], [0.764, 5.762, 20.254], [5.71, 9.175, 16.549], [7.739, 4.777, 24.211], [0.736, 6.211, 25.738], [5.615, 4.274, 16.851], [4.237, 0.968, 25.738], [5.984, 3.367, 23.724], [5.984, 8.614, 23.738], [4.42, 9.678, 18.557], [7.673, 4.516, 22.044], [0.738, 0.967, 25.739], [0.74, 3.406, 25.678], [7.715, 9.67, 22.132], [2.487, 7.358, 25.317], [4.26, 4.538, 22.028], [7.742, 6.211, 25.741], [9.487, 0.634, 23.93], [5.989, 0.64, 23.927], [9.485, 9.773, 20.257], [9.371, 7.045, 19.755], [4.153, 1.644, 18.038], [0.73, 9.703, 22.12], [9.488, 5.889, 23.923], [9.485, 8.611, 23.736], [4.237, 6.212, 25.737], [5.969, 3.086, 21.472], [7.736, 10.025, 24.223], [5.987, 2.115, 25.308], [4.763, 5.032, 14.194], [2.464, 3.085, 21.608], [4.262, 1.97, 21.813], [0.67, 1.971, 21.872], [2.488, 2.116, 25.307], [4.247, 9.726, 21.992], [2.486, 5.891, 23.922], [0.659, 7.194, 21.708], [2.369, 9.68, 20.175], [7.759, 0.402, 20.468], [7.737, 0.966, 25.743], [9.488, 7.357, 25.317], [0.737, 8.652, 25.693], [5.989, 7.36, 25.318], [4.236, 7.162, 21.794], [7.732, 8.651, 25.694], [5.952, 1.421, 20.007], [6.223, 9.326, 20.122], [7.166, 3.691, 19.734], [6.225, 4.507, 13.0], [7.585, 8.44, 18.156], [6.182, 1.111, 16.591], [0.486, 4.312, 14.423], [7.966, 0.622, 18.353], [8.162, 6.945, 14.536], [3.789, 1.023, 15.101], [5.908, 6.728, 19.875], [9.274, 7.188, 17.701], [8.414, 8.565, 13.436], [5.959, 2.738, 18.294], [0.696, 4.889, 16.283], [4.564, 6.914, 17.618], [0.426, 3.267, 17.068], [0.795, 8.28, 15.367], [8.192, 4.507, 11.434], [9.64, 1.874, 17.893], [6.541, 6.621, 15.635], [2.495, 6.936, 19.989], [9.616, 0.395, 16.273], [7.647, 10.052, 16.72], [8.017, 3.161, 17.177], [1.884, 10.041, 14.022], [9.607, 4.53, 20.133], [5.658, 8.224, 18.393], [0.149, 8.535, 18.004], [3.221, 7.663, 14.558], [7.342, 4.766, 16.429], [2.307, 4.446, 20.095], [7.855, 5.815, 18.05], [0.706, 9.742, 16.734], [0.34, 5.908, 17.98], [8.736, 8.301, 16.098], [4.217, 6.268, 15.622], [4.391, 0.288, 16.787], [6.514, 2.55, 12.892], [2.537, 9.97, 16.737]]}, "structure_after_r2SCAN": {"cell_angstrom": [10.5, 10.5, 31.0], "elements": "O Si O O O O Si O O O Si O O O Si O O Si O Si O Si O O O Si O Si Si O Si Si O O O O Si O O O O O Si O O O O O Si Si Si Si O O O O O O O O Si O O Si Si Si O O Si O Si O O Hf O Hf Hf Hf Hf O Hf O Hf Hf O O Hf O Hf O Hf O Hf O O Hf O O O Hf O Hf O O O O O O O O O O Hf O O O O O O O O O O O Hf Hf Hf O Hf O O Hf O O O O Hf O Hf O Hf O O O O O Zr O O O O Zr O O Ta O Zr Ta O O O O Zr O O O Zr O O O Ta O O Ta O O Ta O O Zr Ta O O", "tags": "010100001001101001000101011101000010001111011110110101011011111010010011112211221221121212112222111112212221122121222111122212211112121112222121111111111111111111111111111111111111111", "positions_angstrom": [[2.121, 7.28, 5.257], [6.4, 7.932, 9.869], [10.264, 1.556, 7.992], [1.519, 2.018, 13.583], [2.691, 8.242, 7.747], [8.355, 8.876, 6.812], [4.831, 10.38, 6.141], [0.05, 10.174, 6.031], [9.176, 5.835, 15.93], [6.27, 8.581, 8.38], [0.687, 0.964, 6.769], [9.726, 9.038, 11.27], [1.591, 2.812, 9.853], [10.127, 7.461, 5.628], [0.212, 7.72, 11.287], [0.096, 8.623, 8.044], [5.405, 4.219, 6.407], [4.63, 5.758, 10.065], [1.073, 3.748, 7.597], [0.381, 2.865, 8.751], [3.674, 9.359, 5.562], [8.981, 3.191, 10.91], [3.021, 3.514, 5.734], [7.489, 6.687, 9.899], [0.8, 4.905, 5.273], [2.538, 0.771, 13.746], [7.536, 4.583, 14.484], [0.728, 3.34, 13.068], [0.868, 6.426, 5.841], [3.769, 2.83, 11.238], [1.425, 3.586, 6.022], [3.498, 0.993, 8.364], [4.831, 1.484, 5.667], [4.603, 10.494, 7.733], [5.632, 0.881, 10.986], [6.742, 6.724, 6.65], [9.913, 8.779, 6.582], [4.023, 2.496, 7.966], [3.3, 0.64, 9.897], [3.1, 5.15, 10.068], [7.886, 0.291, 12.455], [9.67, 6.458, 11.421], [6.857, 8.356, 6.894], [5.404, 4.933, 11.171], [1.138, 7.689, 12.615], [9.69, 3.61, 9.528], [7.054, 8.925, 10.964], [1.055, 6.288, 7.46], [1.655, 8.288, 14.039], [8.114, 6.05, 11.242], [1.317, 7.613, 8.35], [8.266, 9.291, 12.003], [0.813, 2.128, 5.619], [2.236, 5.17, 16.112], [2.126, 0.716, 7.511], [3.5, 0.546, 12.48], [1.695, 4.212, 12.093], [6.137, 9.443, 5.898], [7.953, 2.003, 10.607], [1.178, 7.497, 9.98], [4.077, 1.241, 11.173], [9.968, 2.865, 12.146], [0.265, 0.402, 18.156], [5.452, 5.758, 7.02], [6.96, 1.406, 11.746], [3.242, 7.932, 6.229], [4.287, 6.706, 6.414], [4.924, 7.363, 10.317], [4.372, 2.923, 6.422], [5.309, 5.519, 8.627], [2.536, 3.785, 10.773], [7.216, 6.325, 12.581], [2.03, 1.472, 20.01], [7.451, 5.407, 20.099], [2.076, 3.134, 23.579], [3.827, 4.549, 24.065], [3.667, 5.453, 20.168], [9.084, 2.947, 21.478], [3.826, 9.796, 24.079], [5.581, 5.661, 23.785], [5.62, 7.957, 21.58], [9.075, 3.131, 23.583], [0.326, 4.546, 24.065], [2.084, 8.104, 21.462], [9.184, 1.662, 19.799], [2.076, 0.409, 23.783], [9.067, 8.148, 21.498], [3.825, 8.422, 25.55], [0.36, 0.27, 20.315], [7.322, 3.173, 25.538], [3.651, 0.287, 20.191], [4.483, 3.706, 19.51], [9.077, 1.88, 25.167], [2.076, 8.382, 23.595], [3.823, 3.177, 25.536], [0.327, 9.794, 24.079], [7.356, 1.722, 21.664], [7.381, 6.912, 21.597], [0.336, 4.306, 21.928], [0.395, 5.562, 20.145], [5.364, 9.058, 16.437], [7.328, 4.546, 24.068], [0.326, 5.98, 25.596], [5.319, 4.15, 16.716], [3.827, 0.738, 25.595], [5.574, 3.136, 23.581], [5.574, 8.384, 23.595], [4.025, 9.501, 18.412], [7.245, 4.308, 21.884], [0.327, 0.736, 25.597], [0.329, 3.175, 25.536], [7.306, 9.47, 21.98], [2.077, 7.127, 25.174], [3.865, 4.33, 21.886], [7.332, 5.98, 25.599], [9.076, 0.403, 23.788], [5.578, 0.409, 23.785], [9.087, 9.595, 20.118], [8.989, 6.893, 19.64], [3.778, 1.508, 17.934], [0.325, 9.491, 21.975], [9.078, 5.659, 23.781], [9.075, 8.38, 23.594], [3.826, 5.982, 25.594], [5.568, 2.895, 21.319], [7.325, 9.794, 24.081], [5.577, 1.884, 25.166], [4.579, 4.905, 14.078], [2.064, 2.884, 21.471], [3.866, 1.767, 21.66], [0.269, 1.762, 21.75], [2.077, 1.885, 25.164], [3.858, 9.516, 21.844], [2.075, 5.661, 23.78], [0.263, 6.994, 21.583], [1.977, 9.494, 20.048], [7.364, 0.216, 20.327], [7.327, 0.735, 25.6], [9.078, 7.127, 25.174], [0.327, 8.422, 25.55], [5.578, 7.13, 25.176], [3.85, 6.958, 21.655], [7.322, 8.421, 25.552], [5.563, 1.234, 19.856], [5.832, 9.134, 19.974], [6.822, 3.483, 19.559], [6.082, 4.418, 12.927], [7.236, 8.288, 18.018], [5.825, 0.996, 16.498], [0.257, 4.237, 14.333], [7.618, 0.484, 18.219], [7.955, 6.865, 14.481], [3.508, 0.953, 15.017], [5.551, 6.548, 19.751], [8.994, 7.058, 17.637], [8.286, 8.499, 13.4], [5.614, 2.568, 18.153], [0.443, 4.758, 16.213], [4.247, 6.731, 17.513], [0.142, 3.118, 16.953], [0.537, 8.156, 15.221], [8.045, 4.439, 11.314], [9.316, 1.748, 17.763], [6.297, 6.534, 15.539], [2.11, 6.751, 19.86], [9.272, 0.288, 16.145], [7.298, 9.93, 16.599], [7.709, 3.003, 17.008], [1.684, 9.91, 13.854], [9.215, 4.366, 20.01], [5.315, 8.079, 18.259], [-0.095, 8.346, 17.902], [3.027, 7.562, 14.524], [7.056, 4.63, 16.327], [1.934, 4.254, 19.963], [7.547, 5.659, 17.918], [0.329, 9.59, 16.596], [0.029, 5.732, 17.924], [8.509, 8.219, 16.041], [3.984, 6.104, 15.53], [4.03, 0.162, 16.687], [6.47, 2.479, 12.829], [2.143, 9.918, 16.579]]}, "run_times": ["melt and quench of 2 cells with the learned potential PET-MAD, 64 runs (183 atoms): 2,191 to 5,471 s each on 4 vCPUs (AMD EPYC, Intel Xeon).", "r²SCAN relaxation, 128 runs (183 atoms): 156 to 1,100 s each on 16 vCPUs (AMD EPYC, Intel Xeon).", "HSE06 single point, 4 runs (183 atoms): 549 to 808 s each on 16 vCPUs (AMD EPYC)."]}